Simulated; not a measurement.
{"formula": "Sr2Co(SeO3)3", "space_group": "P-1", "property": "dielectric response", "method": {"name": "r²SCAN+U (U = 2.3 eV on Co) finite displacements for the vibrations and the Born charges, by forces and Berry phases, and HSE06 perturbation theory for the electronic permittivity, at 0 K, in its magnetic order", "program": "dft", "known_error": "In our tests of this method on magnetic insulators in which HSE06 gave a value, most of them with a U, the electronic permittivity was typically 5% from the measured one (12 crystals, whose mean errors reached 10%), and the static one typically 7% (15, many measured at room temperature, whose mean errors reached 21%)."}, "notes": ["Perturbation theory here doesn't take r²SCAN with spin, so the electronic permittivity is HSE06's, on the same structure.", "The indices and the reflectance, at normal incidence, hold well below the gap and above the vibrations, and the polarisability is by Clausius and Mossotti's relation. A single permittivity is a mean over directions, and the single index and the reflectance follow from the mean electronic permittivity. The principal indices are listed lowest first, and the birefringence is their spread.", "Tensors have x along a and y in the plane of a and b, and a Born tensor is that of the atom at its site's listed position, with a row for each direction of the field. An element's sites are numbered in the structure's order.", "The listed frequencies are harmonic, at Γ and transverse, with each degenerate set given once. Stability away from Γ wasn't calculated.", "The remaining notes are on the crystal's structure and ground state.", "In our tests on oxides, the gap in r²SCAN with a U missed measured ones by 0.5 eV on average, and was about as often too wide as too narrow.", "r²SCAN+U can choose the wrong magnetic order, or give one to a crystal that really has none."], "structure": {"cell": {"a": 7.343, "b": 7.659, "c": 8.749, "alpha": 103.37, "beta": 105.59, "gamma": 95.42}, "sites": [["Sr", "2i", 0.1262, 0.4845, 0.3053], ["Sr", "2i", 0.2539, 0.9106, 0.1102], ["Co", "2i", 0.4037, 0.6637, 0.745], ["Se", "2i", 0.134, 0.9162, 0.7048], ["Se", "2i", 0.2652, 0.3642, 0.9135], ["Se", "2i", 0.4027, 0.2102, 0.5427], ["O", "2i", 0.013, 0.1258, 0.1825], ["O", "2i", 0.0254, 0.2965, 0.8551], ["O", "2i", 0.1318, 0.6989, 0.5954], ["O", "2i", 0.2693, 0.5896, 0.9106], ["O", "2i", 0.3272, 0.3676, 0.116], ["O", "2i", 0.3356, 0.4204, 0.568], ["O", "2i", 0.3517, 0.9456, 0.8504], ["O", "2i", 0.3736, 0.7506, 0.3279], ["O", "2i", 0.4393, 0.1799, 0.3556]], "relaxed_in": "r²SCAN+U (U = 2.3 eV on Co)", "starting_structure": "a calculated one from the Materials Project"}, "values": {"static_permittivity": 8.58, "electronic_permittivity": 3.13, "ionic_permittivity": 5.46, "refractive_index": 1.77, "principal_refractive_indices": [1.75, 1.772, 1.782], "birefringence": 0.032, "reflectance_below_the_gap": 0.077, "electronic_polarisability_Å3_per_formula_unit": 22.5, "static_permittivity_tensor": [[9.82, -0.12, 0.84], [-0.12, 7.68, 0.53], [0.84, 0.53, 8.24]], "electronic_permittivity_tensor": [[3.09, -0.04, 0.01], [-0.04, 3.13, -0.01], [0.01, -0.01, 3.16]], "born_charges_e": [{"site": "Sr1", "mean": 2.53, "tensor": [[2.64, 0.18, 0.23], [0.03, 2.38, -0.16], [0.12, 0.04, 2.58]]}, {"site": "Sr2", "mean": 2.72, "tensor": [[2.6, -0.07, -0.07], [0.01, 2.67, 0.2], [0.13, 0.07, 2.9]]}, {"site": "Co", "mean": 2.31, "tensor": [[2.4, -0.2, -0.13], [-0.02, 2.37, -0.24], [-0.07, -0.44, 2.17]]}, {"site": "Se1", "mean": 2.36, "tensor": [[2.7, 0.06, -0.25], [-0.06, 2.26, 0.5], [-0.24, 0.5, 2.13]]}, {"site": "Se2", "mean": 2.51, "tensor": [[2.12, 0.45, 0.59], [0.36, 2.69, -0.28], [0.48, -0.48, 2.73]]}, {"site": "Se3", "mean": 2.43, "tensor": [[2.24, -0.78, 0.01], [-0.84, 2.13, -0.08], [-0.14, 0.27, 2.93]]}, {"site": "O1", "mean": -1.61, "tensor": [[-2.07, -0.48, 0.75], [0.09, -1.32, -0.03], [0.31, 0.14, -1.44]]}, {"site": "O2", "mean": -1.65, "tensor": [[-2.37, -0.16, -0.25], [-0.5, -1.4, -0.08], [-0.76, -0.01, -1.18]]}, {"site": "O3", "mean": -1.62, "tensor": [[-1.42, 0.37, 0.01], [0.37, -1.95, -0.3], [0.25, -0.9, -1.5]]}, {"site": "O4", "mean": -1.68, "tensor": [[-1.23, -0.39, 0.13], [0.14, -2.57, 0.07], [0.07, 0.4, -1.25]]}, {"site": "O5", "mean": -1.69, "tensor": [[-1.34, 0.14, -0.39], [-0.02, -1.0, 0.58], [0, 0.45, -2.74]]}, {"site": "O6", "mean": -1.68, "tensor": [[-1.26, 1.02, 0.07], [0.4, -2.27, -0.21], [0.12, -0.53, -1.49]]}, {"site": "O7", "mean": -1.61, "tensor": [[-1.81, 0.32, -0.51], [-0.1, -1.42, -0.26], [-0.27, 0.13, -1.59]]}, {"site": "O8", "mean": -1.59, "tensor": [[-1.83, -0.17, -0.66], [0.3, -1.24, 0.38], [-0.87, -0.04, -1.7]]}, {"site": "O9", "mean": -1.75, "tensor": [[-1.38, -0.27, 0.47], [-0.16, -1.32, -0.08], [0.87, 0.4, -2.54]]}], "infrared_active_frequencies_cm-1": [59, 89, 95, 102, 103, 114, 116, 125, 126, 146, 153, 160, 165, 176, 179, 189, 198, 209, 218, 227, 245, 251, 276, 300, 336, 345, 391, 409, 430, 437, 453, 460, 466, 688, 700, 712, 733, 757, 791, 805, 812, 840], "permittivity_that_each_adds": [0.53, 0.04, 0.07, 0.33, 0.2, 0.61, 0.49, 0.31, 0.06, 0.05, 0.15, 0.06, 0.09, 0.25, 0.18, 0.01, 0.1, 0.02, 0.15, 0.19, 0.05, 0.18, 0.1, 0.07, 0.01, 0.1, 0.06, 0.08, 0.02, 0.03, 0.13, 0.04, 0.08, 0.08, 0.09, 0.13, 0.13, 0.08, 0.01, 0.03, 0.01, 0.01], "other_optical_frequencies_cm-1": [66, 76, 80, 83, 91, 99, 102, 108, 114, 119, 121, 134, 136, 144, 152, 162, 170, 174, 190, 205, 215, 223, 232, 246, 252, 264, 293, 340, 354, 394, 410, 420, 426, 453, 472, 492, 679, 701, 733, 739, 757, 782, 799, 813, 840], "highest_polar_longitudinal_frequency_cm-1": 849}, "ground_state": {"method": "r²SCAN+U", "program": "dft", "energy_above_hull_meV_per_atom": 0, "magnetic_order": "antiferromagnetic"}, "notes_on_the_results": {"notes": ["Of the 5.46 that the ions add to the mean permittivity, 0.61 comes from the vibration at 114 cm⁻¹ (kinetic energy 34% Sr, 32% O and 29% Se), 0.53 from that at 59 cm⁻¹ (37% O, 35% Se and 24% Sr) and 0.49 from that at 116 cm⁻¹ (45% Sr, 30% Se and 22% O). The polar vibrations' mean frequency, weighted by what each adds and taken over inverse squares, is 121 cm⁻¹.", "The lowest optical vibration's kinetic energy is 37% O, 35% Se and 24% Sr, and the highest one's 90% O and 10% Se.", "The structure's symmetry forbids piezoelectricity.", "A comparison in PBEsol, with a U of 3.32 eV on Co, on the crystal relaxed again, gave no result. One of its runs stopped before its end. That relaxation, and any run in PBEsol with phonons or Berry phases, count in this record's times, but not in its values."]}, "run_times": {"this_property": ["r²SCAN+U finite-difference Γ-point phonons with their ground state (60 atoms, 12 k-points, spin-polarised): 2.2 h on 16 vCPUs (AMD EPYC).", "r²SCAN+U single point with Berry-phase polarisation, 91 runs (60 atoms, 18 k-points, spin-polarised): 50 s to 2.2 min each on 16 vCPUs, summing to 2.5 h.", "HSE06 single point (60 atoms, 4 k-points, spin-polarised): 46 min on 16 vCPUs (AMD EPYC).", "HSE06 DFPT permittivity and Born charges with their ground state (60 atoms, 4 k-points, further k-points of its own for the field's response, spin-polarised): 18 min on 32 vCPUs (AMD EPYC).", "PBEsol+U single point, 3 runs (60 atoms, spin-polarised): from 19 s (12 k-points) to 80 s (60 k-points) on 16 vCPUs (AMD EPYC), summing to 2.2 min.", "PBEsol+U search for the lowest filling of the orbitals (60 atoms, 4 k-points, spin-polarised, light settings): 70 s on 16 vCPUs (AMD EPYC).", "PBEsol+U relaxation (60 atoms, 12 k-points, spin-polarised, 7 steps): 51 s on 16 vCPUs (AMD EPYC).", "PBEsol+U single point with band energies, 2 runs (60 atoms, 60 k-points, spin-polarised): 82 s (bands at 15 k-points) and 2.5 min (bands at 69 k-points) on 16 vCPUs (AMD EPYC).", "PBEsol+U DFPT Γ-point phonons, permittivity and Born charges with their ground state, unfinished (60 atoms, 24 k-points, spin-polarised): 13 h on 32 vCPUs (AMD EPYC).", "Together these used 499 vCPU-hours."]}}